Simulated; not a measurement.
{"formula": "Nd3MoO7", "space_group": "P2_12_12_1", "property": "Bader charges", "method": {"name": "r²SCAN+U (U = 2.7 eV on Mo), with Bader's analysis of the density", "program": "our DFT code", "known_error": "In our tests on ten compounds of lanthanides with 4f in the core, our DFT code's charge on the lanthanide was 0.03 to 0.08 e higher than VASP's, and no other element's differed by more."}, "notes": ["Sites are numbered by element in the order of the structure's list, and are given only where an element's atoms differ by 0.05 e or more.", "A Bader charge is not an oxidation state: in a salt it's usually smaller, and in an alloy it also counts how the atoms share the space.", "Our own script averages the atoms' charges, and gives any maximum of the density on a bond between two like atoms of a non-metal or metalloid to those atoms.", "The remaining notes are on the crystal's structure and ground state.", "Nd is calculated as trivalent, with its 4f electrons held in the core, so their moment and levels are left out. Its PAW file is pslibrary's, regenerated with an added f projector that was set by agreement with VASP.", "The gap in r²SCAN+U may be too narrow, but a U on Mo or W can also open a gap in a crystal that is really a metal.", "r²SCAN+U can choose the wrong magnetic order, or give one to a crystal that really has none.", "A U can give moments to a compound with one d electron that really has none, as it does the metal SrVO₃, and VO₂, whose ions really pair."], "values": {"mean_charges_e": {"Nd": 2.21, "Mo": 2.65, "O": -1.33}, "charges_of_unlike_sites_e": {"O1": -1.43, "O2": -1.27, "O3": -1.43, "O4": -1.21, "O5": -1.3, "O6": -1.29, "O7": -1.35}, "mean_basin_volumes_Å3": {"Nd": 16.5, "Mo": 9.5, "O": 14.1}}, "structure": {"cell": {"a": 7.596, "b": 7.631, "c": 10.868}, "sites": [["Nd", "4a", 0.0047, 0.0414, 0.2838], ["Nd", "4a", 0.0037, 0.5559, 0.7703], ["Nd", "4a", 0.237, 0.2096, 0.0048], ["Mo", "4a", 0.2497, 0.2541, 0.4996], ["O", "4a", 0.001, 0.2876, 0.8676], ["O", "4a", 0.005, 0.6656, 0.9938], ["O", "4a", 0.0153, 0.7555, 0.3673], ["O", "4a", 0.196, 0.3752, 0.3572], ["O", "4a", 0.2157, 0.4392, 0.6229], ["O", "4a", 0.2135, 0.9273, 0.1226], ["O", "4a", 0.2106, 0.9604, 0.8778]], "relaxed_in": "r²SCAN+U (U = 2.7 eV on Mo)", "starting_structure": "a calculated one from the Materials Project"}, "ground_state": {"method": "r²SCAN+U", "program": "our DFT code", "energy_above_hull_meV_per_atom": 0, "magnetic_order_without_4f_moments": "antiferromagnetic"}, "run_times": {"this_property": ["Our DFT code, r²SCAN+U single point with Bader charges (44 atoms, 72 k-points, spin-polarised): 4.3 min on 16 vCPUs (AMD EPYC)."]}}